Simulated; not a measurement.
{"formula": "Sr4AgAu", "space_group": "P4/mmm", "property": "Mössbauer parameters", "of": {"nucleus": "197Au"}, "method": {"name": "r²SCAN", "program": "dft", "known_error": "Those of linear gold(I) were 11 to 38% too small, and those of square-planar gold(III) up to 1.9 mm/s off, most of all where the measured one is near zero. These runs use the DFT code's usual PAW data, as the ground state did."}, "notes": ["The hyperfine field rests on the calculated magnetic order, leaves out its orbital and dipolar parts, which can be as large, and isn't given as a value. It has hardly been tested at this nucleus, and may be several times off.", "Spin–orbit coupling is left out, which can move the gradients at and beside Au. In our tests it moved some heavy elements' by next to nothing, and Bi's in Bi₂Se₃ by over half.", "The gradients are those of the magnetic state, whose order, uneven filling of the orbitals or slight distortion can give a site a gradient or an asymmetry that the structure's symmetry forbids.", "The line was fitted to shifts from −1.47 to +2.45 mm/s, so one outside that range may be further off."], "caution": "The crystal's structure or ground state is in some doubt; see the notes after the results.", "values": {"sites": {"Au": {"isomer_shift_mm_per_s": null, "quadrupole_splitting_mm_per_s": 0.44, "Vzz_1e21_V_per_m2": 4.12, "asymmetry": 0, "Vzz_axis": "along c", "contact_hyperfine_field_T": null}}}, "structure": {"cell": {"a": 5.463, "c": 7.704}, "sites": [["Sr", "4i", 0, 0.5, 0.2565], ["Ag", "1a", 0, 0, 0], ["Au", "1d", 0.5, 0.5, 0.5]], "relaxed_in": "r²SCAN", "starting_structure": "a calculated one from the Alexandria database"}, "ground_state": {"method": "r²SCAN", "program": "dft", "energy_above_hull_meV_per_atom": 84, "magnetic_order": "ferromagnetic", "kind_of_order_is_decided_in_this_method": false}, "notes_on_the_results": {"notes": ["The parameters are for atoms at rest. Velocities are for the γ ray of 77.3 keV. The splitting has the sign of eQVzz, for the ground level's tabulated quadrupole moment Q of +547 mb (Stone, IAEA, INDC(NDS)-0833, 2021).", "At Au the isomer shift comes out as +6.77 mm/s.", "At Au the calculation gives a contact hyperfine field of −68.2 T, counted as positive along the crystal's net spin moment.", "By Löwdin's projections in the DFT code, Au's d orbitals hold 9.68 electrons, and dxy + dx²−y² − (dxz + dyz)/2 − dz² is −0.01, with z along the axis of Vzz. These counts move charge from anions to cations, so they compare only between sites with like neighbours, and to about 0.03 electron. A positive imbalance makes Vzz more positive, but uneven p orbitals, which aren't counted, often outweigh it.", "The isomer shift is against a source in Pt, from the density at the nucleus by a straight line that is fitted to the measured shifts of 12 sites. It misses those by nearly a fifth of their range, so the shift isn't given as a value.", "The remaining notes are on the crystal's structure and ground state.", "The magnetic order is undecided, since no order with opposed spins was tried. DFT often gives a metal weak moments that the real one lacks, so this one's may not be real."]}, "run_times": {"this_property": ["r²SCAN single point with electric field gradients (6 atoms, 1,694 k-points, spin-polarised): 2.8 min on 4 vCPUs (Intel Xeon).", "r²SCAN single point with electric field gradients on a coarser k-mesh as a check (6 atoms, 810 k-points, spin-polarised): 3.9 min on 4 vCPUs (Intel Xeon).", "r²SCAN single point, 2 runs (6 atoms, 392 k-points, spin-polarised): 2.1 to 7.9 min each on 4 vCPUs (Intel Xeon).", "Together these used 67 vCPU-minutes."]}}